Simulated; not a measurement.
{"formula": "Y6C2NTe3", "space_group": "C2/m", "property": "Bader charges", "method": {"name": "r²SCAN, with Bader's analysis of the density", "program": "our DFT code", "known_error": "In our tests on over 100 crystals, our DFT code's and VASP's mean charges of an element differed by 0.01 e in the median, and by about 0.3 e at most, in perchlorates, where our DFT code's match a calculation with all the electrons."}, "notes": ["A Bader charge is not an oxidation state: in a salt it's usually smaller, and in an alloy it also counts how the atoms share the space.", "Our own script averages the atoms' charges, and gives any maximum of the density on a bond between two like atoms of a non-metal or metalloid to those atoms.", "Electrons between the atoms, as in an electride, count as an atom's unless the density has a maximum there.", "The values leave out spin–orbit coupling."], "values": {"mean_charges_e": {"Y": 1.79, "C": -2.35, "N": -2.02, "Te": -1.35}, "mean_basin_volumes_Å3": {"Y": 15.2, "C": 22.3, "N": 19.5, "Te": 35.8}}, "structure": {"cell": {"a": 6.621, "b": 11.466, "c": 7.269, "beta": 107.65}, "sites": [["Y", "4i", 0.2708, 0, 0.8119], ["Y", "8j", 0.2291, 0.1667, 0.1878], ["C", "4g", 0, 0.3333, 0], ["N", "2a", 0, 0, 0], ["Te", "2d", 0, 0.5, 0.5], ["Te", "4h", 0, 0.167, 0.5]], "relaxed_in": "r²SCAN", "starting_structure": "a calculated one from the Alexandria database"}, "ground_state": {"method": "r²SCAN", "program": "our DFT code", "energy_above_hull_meV_per_atom": 46, "magnetic_order": "none"}, "run_times": {"this_property": ["Our DFT code, r²SCAN single point with Bader charges (12 atoms, 360 k-points): 18 s on 16 vCPUs (AMD EPYC)."]}}